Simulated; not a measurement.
{"material": "amorphous Si₅₉Al₄₁ oxide", "nominal_atomic_percent": {"Al": 14.67, "O": 64.22, "Si": 21.11}, "how_its_cells_were_made": "The learned potential PET-MAD-S 1.6 cooled 6 melts of about 100 atoms (starting temperature 3700 to 4400 K) at 82 to 97 K/ps, with its pressure corrected to DFT's, to 45% of their starting temperature, and then to 300 K in a few ps. VASP, in r²SCAN+rVV10 without spin, then relaxed each glass's atoms and volume at 0 K. Springs kept the hot anions from pairing. So fast a quench leaves more disorder than a real glass has, and the composition may really crystallise or unmix.", "cell": "Number 2 of 6. One cell's values scatter about the glass's.", "atoms_in_the_cell": {"Al": 14, "O": 63, "Si": 21}, "structure": {"method": "A learned potential's quench, last relaxed in r²SCAN+rVV10 by our DFT code.", "cubic_cell_side_angstrom": 10.924, "positions_angstrom": {"Al": [[9.3, 0.08, 5.1], [3.25, 5.11, 7.74], [1.17, 0.58, 4.55], [3.48, 7.81, 8.48], [9.6, 2.51, 6.93], [5.69, 3.5, 7.09], [0.31, 5.06, 2.52], [0.43, 4.77, 5.84], [5.29, 8.54, 2.02], [3.53, 3.28, 10.3], [7.9, 9.17, 7.56], [6.63, 1.08, 6.31], [4.88, 1.97, 1.69], [3.18, 1.74, 6.7]], "O": [[4.26, 6.66, 7.23], [10.6, 3.49, 2.75], [2.07, 10.49, 0.73], [5.7, 2.92, 2.88], [2.08, 6.59, 8.25], [6.32, 4.74, 8.04], [1.0, 5.37, 4.21], [10.64, 7.33, 9.28], [3.27, 6.9, 4.83], [5.85, 9.29, 0.5], [8.09, 7.33, 3.83], [1.99, 3.11, 9.56], [6.5, 0.71, 1.77], [0.07, 10.26, 5.37], [0.51, 0.94, 10.02], [10.17, 3.52, 5.44], [10.5, 7.64, 4.68], [8.25, 2.67, 3.78], [10.04, 6.25, 2.41], [3.44, 4.66, 3.5], [3.62, 8.91, 2.2], [6.32, 2.98, 5.55], [3.96, 4.89, 9.52], [2.11, 1.74, 5.37], [2.43, 1.06, 8.1], [4.24, 5.63, 1.06], [1.86, 10.53, 3.35], [7.36, 3.17, 9.94], [3.94, 0.65, 2.14], [6.21, 1.97, 7.94], [8.9, 9.3, 6.01], [9.92, 8.83, 2.49], [5.93, 6.66, 5.19], [7.09, 4.92, 3.8], [6.17, 6.39, 10.39], [10.77, 9.4, 10.75], [3.98, 9.41, 8.09], [8.54, 10.78, 3.38], [2.26, 4.87, 6.14], [10.58, 0.33, 1.57], [0.14, 2.29, 7.78], [10.43, 1.32, 4.27], [6.53, 0.66, 4.62], [6.52, 10.26, 7.12], [8.56, 1.16, 6.31], [4.59, 0.63, 6.45], [6.84, 0.48, 10.04], [8.59, 3.61, 7.67], [1.72, 5.12, 1.55], [7.17, 7.75, 8.24], [8.38, 5.61, 9.4], [4.69, 8.91, 5.72], [5.8, 6.95, 2.53], [10.78, 5.68, 7.15], [4.97, 2.21, 10.45], [3.82, 7.46, 10.1], [8.47, 7.88, 10.54], [9.19, 9.56, 8.65], [0.47, 8.25, 7.02], [8.34, 10.2, 0.84], [3.94, 3.42, 7.22], [3.53, 3.22, 1.2], [6.27, 9.42, 3.17]], "Si": [[4.87, 10.01, 6.9], [9.75, 8.6, 9.81], [10.49, 8.77, 5.81], [2.59, 5.46, 4.61], [9.41, 10.25, 2.02], [6.71, 6.49, 3.75], [0.49, 6.91, 7.96], [7.71, 4.3, 8.78], [2.9, 10.34, 2.14], [9.84, 2.81, 3.94], [3.22, 4.69, 1.87], [0.57, 10.78, 0.27], [6.36, 1.94, 9.59], [6.77, 3.36, 3.97], [6.81, 10.53, 0.49], [1.24, 1.83, 8.86], [4.59, 6.14, 10.5], [4.58, 7.31, 5.72], [9.6, 7.47, 3.3], [7.49, 6.95, 9.62], [6.82, 10.87, 3.27]]}}, "density": {"method": "The volume that VASP's r²SCAN+rVV10 gave after the learned potential's quench.", "known_error": "It was 4% from the measured density (root mean square) in 45 oxide glasses and dense films.", "g_per_cm3": 2.52}, "thermal_conductivity": {"method": "Calculated by the harmonic theory of Allen and Feldman, in r²SCAN+rVV10 without spin, by our plane-wave PAW DFT code. That relaxed the cell's atoms again at its volume, to 0.003 eV/Å, and found its force constants by perturbation theory, at 500 eV and Γ. They were interpolated to 4×4×4 wavevectors, with the long-ranged forces of the Born charges. A mode's diffusivity sums its couplings to the others by the heat flux, and we gave that sum's delta function a Gaussian's standard deviation of 1.5 meV, which is four spacings of the lower half of the modes. The modes have Bose–Einstein statistics, and the structure is frozen at every temperature. Anharmonicity, the long free paths of sound waves, any electrons' heat and a film's interfaces are left out.", "known_error": "It usually reads low, and it failed its check on films. For about 55 bulk oxide glasses at room temperature, it gave a median 0.8 of the measured value, and 0.65 to 1.1 for eight in ten. About a quarter of those were measured as diffusivities, which we multiplied by our own heat capacities. For 19 oxide and nitride films the median was 0.8 too, but that range was 0.5 to 1.6, and it predicted the changes between one laboratory's films no better than assuming none. In–Zn and In–Ga–Zn oxides read 0.45 to 0.75, and no oxide of Hf or Zr could be checked. Other temperatures are nearly unchecked, and the cold values can be much lower still, as Si₃N₄'s was at 100 K.", "at_300_k_w_per_m_k": 0.972, "along_x_y_and_z_at_300_k_w_per_m_k": [1.1, 0.942, 0.874], "by_temperature_w_per_m_k": {"100 K": 0.446, "150 K": 0.645, "200 K": 0.789, "250 K": 0.894, "300 K": 0.972, "400 K": 1.08, "500 K": 1.14, "600 K": 1.19}}, "dielectric_response": {"method": "Perturbation theory in r²SCAN+rVV10 by our DFT code, on a shifted 2×2×2 mesh, with the ions' part from the harmonic modes at Γ. One soft mode can dominate that part in a cell.", "known_error": "These weren't themselves checked against measurements. In 356 oxide cells both constants were a median 2% above those of a method in VASP, whose static constant erred by about 25% against measured oxides. That one was 1.6 to 1.8 times too high for five of nine films with much La or Zr, and only 0.4 to 0.6 of the four highest measured constants, those of Nb₂O₅, SrTa₂O₆, LaLuO₃ and a bismuth borate.", "electronic_dielectric_constant": 2.37, "static_dielectric_constant": 5.18, "mean_born_charges_e": {"Al": 2.71, "O": -1.66, "Si": 3.17}}, "run_times": ["r²SCAN+rVV10 relaxation, perturbation theory with a field and Allen–Feldman sums in our DFT code (98 atoms): 357 s on 16 vCPUs (AMD EPYC)."]}